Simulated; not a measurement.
{"formula": "Zr10Ga6C", "space_group": "P-31m", "property": "electron–phonon coupling and superconductivity", "method": {"name": "Harmonic phonons and their coupling to the electrons by linear response in r²SCAN, without spin–orbit coupling, and then the isotropic Eliashberg equations, with an assumed μ* of 0.13, the conventional value (arXiv:cond-mat/9604124), which we take at the phonons' root mean square energy", "program": "dft", "known_error": "In our tests on 39 superconductors it gave 0.3 to 5.5 times the measured transition temperature, and typically 1.3 times, on 20 its λ was typically 1.5 times the value inferred from experiment, and a few metals that hardly superconduct, or don't, got transitions of up to 12 K."}, "notes": ["The mesh of phonons stands for a supercell 11 Å wide. The electrons' smearing of 0.4 eV, with which the phonons were calculated, can hide a weak charge-density wave. For the sums over the Fermi surface, the phonons and their coupling were interpolated onto a much denser mesh.", "Our own script gets the gap at 0 K, which is Δ and not 2Δ, from the isotropic transition by Mitrović's fit, the coherence length from that gap, and the penetration depth from λ and the plasma energy, as means over directions for a crystal without defects."], "caution": "Some of these results are doubtful; see the notes after them.", "structure": {"cell": {"a": 8.113, "c": 5.736}, "sites": [["Zr", "2c", "1/3", "2/3", 0], ["Zr", "2d", "1/3", "2/3", 0.5], ["Zr", "6k", 0.234, 0, 0.2382], ["Ga", "6k", 0.3965, 0, 0.7462], ["C", "1a", 0, 0, 0]], "relaxed_in": "r²SCAN", "starting_structure": "a guess, made by putting other elements into another crystal's structure, and relaxing or resizing it with learned potentials"}, "values": {"electron_phonon_coupling_lambda": 0.67, "lambda_by_the_element_that_moves": {"Zr": 0.41, "Ga": 0.24, "C": 0.01}, "three_lowest_branches_share_of_lambda_percent": 22, "most_strongly_coupled_share_of_the_zone_that_gives_half_of_lambda_percent": 45, "superconducting_temperature_K": 3.2, "superconducting_temperature_at_other_mu_star_K": {"0.10": 4.5, "0.16": 2.2}, "superconducting_temperature_anisotropic_K": 4.1, "superconducting_temperature_by_mcmillans_formula_K": 3.6, "superconducting_temperature_by_allen_and_dynes_formula_K": 3.7, "superconducting_gap_meV": 0.49, "gap_spread_percent": 47, "london_penetration_depth_nm": 110, "coherence_length_nm": 59, "sommerfeld_coefficient_with_phonon_enhancement_mJ_per_K2_per_mol_of_formula_units": 50, "states_of_both_spins_at_fermi_level_per_eV_per_atom": 0.75, "plasma_energy_eV": 2.3, "root_mean_square_fermi_speed_1e6_m_per_s": 0.23, "coupling_weighted_logarithmic_mean_phonon_energy_meV": 13, "coupling_weighted_root_mean_square_phonon_energy_meV": 18, "lambda_times_mean_square_phonon_energy_meV2": 220, "phonon_energy_below_which_half_of_lambda_lies_meV": 14, "highest_phonon_energy_meV": 61}, "ground_state": {"method": "r²SCAN", "program": "dft", "energy_above_hull_meV_per_atom": 2, "magnetic_order": "none"}, "notes_on_the_results": {"notes": ["The anisotropic transition temperature is from equations that let the gap vary over the Fermi surface, and follow the density of states away from the Fermi level. At a quarter of that temperature, the middle 90% of the states at the Fermi level have gaps of 0.50 to 0.78 meV, a spread of 47% of their mean.", "With an eighth of the points on the mesh for the Fermi surface, λ comes out 3% lower, and the transition 0.3 K lower. The full mesh's density of states is within 3% of the converged one. The phonons' own mesh wasn't refined."]}, "run_times": {"this_property": ["r²SCAN single point (17 atoms, 36 k-points): 16 s on 4 vCPUs (Intel Xeon).", "r²SCAN single point (17 atoms, 324 k-points): 14 s on 16 vCPUs (Intel Xeon).", "r²SCAN relaxation (17 atoms, 175 k-points, 2 steps): 11 s on 16 vCPUs (Intel Xeon).", "r²SCAN DFPT electron–phonon coupling with its ground state, Boltzmann resistivity and Eliashberg equations (17 atoms, 6×6×6 k-mesh, 2×2×2 q-mesh, 14×14×14 fine k- and q-mesh): 45 min on 60 vCPUs (Intel Xeon).", "Together these used 45 vCPU-hours."]}}